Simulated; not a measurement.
{"formula": "NpF5", "space_group": "C2/c", "property": "magnetic ground state among collinear orders", "method": {"name": "r²SCAN+rVV10", "program": "dft", "known_error": "On compounds of Ce, Yb and the actinides in our tests, it told rightly whether a magnet has a net moment or is an antiferromagnet in 29 of 41, and gave moments to 30 of 43 that have no magnetic order."}, "notes": ["The moments are spins alone, and a site's is that within a sphere whose radius is about 0.4 of its atom's shortest bond.", "A label such as F2 counts that element's sites, in the structure's order.", "The values with spin–orbit coupling rest on a further run, with no atom moved and the spins started along c. All the others leave it out. A small change in an actinide's spin doesn't show that the coupling matters little.", "A partly filled 5f shell has several states in r²SCAN, and a calculation can end in one that is up to 0.1 eV per atom above the lowest, with another gap and another ranking of the magnetic orders.", "The moments on neptunium are the spins alone, without the orbital moment, which opposes the spin and is usually as large or larger. The real moments on neptunium, and their order, may be quite different, or they may vanish.", "r²SCAN puts the filled 5f levels of neptunium too high and the empty ones too low, so the real gap may be much wider than r²SCAN's, as it was by 1.5 to 2 eV in our tests of three dioxides."], "caution": "Some of these results are doubtful; see the notes after them.", "structure": {"cell": {"a": 7.574, "b": 6.238, "c": 8.996, "beta": 118.49}, "sites": [["Np", "4a", 0, 0, 0], ["F", "4e", 0, -0.0083, 0.25], ["F", "8f", 0.0959, 0.3035, 0.0313], ["F", "8f", 0.2813, 0.1133, 0.6311]], "relaxed_in": "r²SCAN+rVV10", "starting_structure": "a calculated one from the Alexandria database"}, "values": {"magnetic_order": "ferromagnetic", "kind_of_order_is_decided_in_this_method": false, "net_moment_μB_per_formula_unit": 2.0, "magnetisation_T": 0.25, "site_moments_μB": {"Np": 1.73, "F2": -0.04, "F3": -0.04}, "with_spin_orbit": {"sizes_of_spin_moments_μB": {"Np": 1.59}, "net_spin_moment_μB_per_formula_unit": 1.85}, "without_it_on_the_same_k_points": {"sizes_of_spin_moments_μB": {"Np": 1.73}, "net_spin_moment_μB_per_formula_unit": 2.0}, "list_of_orders": [{"order": "spins opposed in half of the Np–Np pairs at 4.50 Å and none at 4.91 Å", "energy_meV_per_magnetic_atom": -0.1}, {"order": "parallel spins", "energy_meV_per_magnetic_atom": 0}, {"order": "spins opposed in none of the Np–Np pairs at 4.50 Å and half at 4.91 Å", "energy_meV_per_magnetic_atom": 0.1}, {"order": "spins opposed in all of the Np–Np pairs at 4.50 Å and none at 4.91 Å", "energy_meV_per_magnetic_atom": 0.2}]}, "ground_state": {"method": "r²SCAN+rVV10", "program": "dft", "energy_above_hull_meV_per_atom": 43}, "notes_on_the_results": {"notes": ["By their coarse meshes of k-points, the list's energies can be several meV off.", "The lowest orders that were compared lie within 1 meV per magnetic atom of each other, so in this method the crystal would order only below about 10 K, if at all, unless other pairs of spins couple more strongly.", "Another structure of this formula, one from the Materials Project in space group I4/m, lies 20 meV per atom below the crystal.", "The magnetic order is undecided, since the lowest states are too close to rank with confidence. One of them has opposed spins and no net moment, and the values are for another. The pairs that F bridges at over 140° are Np–F–Np at 4.50 Å (177°).", "This is the lowest state found from 15 collinear starts. The list's distances and energies, per Np, are from rougher runs with fewer k-points, on the structure relaxed from parallel spins. With the two compared states relaxed and with the full k-points, none of them lies lower. An order that turns over less often, as with two layers up and two down, or unevenly, as with one spin in four, lies closer to parallel spins, at +0.1 meV per Np with the full k-points, but isn't counted as the best other state. The gap depends on the order: in r²SCAN+rVV10 and on the same k-points, another state, with opposed spins and no net moment, has a gap that is 0.06 eV wider. In the rougher runs, an opposed order at +0.4 meV per Np has a gap in r²SCAN+rVV10 that is 0.13 eV wider than parallel spins'. The list leaves out further states, from +0.2 up."]}}